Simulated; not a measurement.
{"formula": "CrNb2Se4", "space_group": "C2/m", "property": "orbital make-up of the electronic states", "method": {"name": "r²SCAN, with Löwdin's projections of the states", "program": "our DFT code", "known_error": "In our tests on 61 crystals, our DFT code and VASP agreed within 0.05 eV on a centre and 1 point on a share nine times in ten, but another choice of orbitals often changes a share by 10 to 60% of itself, and typically moves a centre by 0.1 eV, or by 0.3 for an early metal's d and 0.7 for a metal's p."}, "notes": ["Our DFT code projects the states on free atoms' orbitals, made orthogonal by Löwdin's method, and our own script averages over energy, so counts and shares are approximate.", "A shell's centre is the mean energy of the middle 80% of its filled states, over all its element's atoms, and its marks are the means around their 10% and 90% points. Its count includes its share of the bonds, so a formally empty shell has one too.", "Energies are from the Fermi level, and states are counted down to −17 eV. A shell may have gaps between its marks, so its centre is a mean and needn't be a level. Weight in a distant band can pull a mark far out, and the centre too.", "Densities of states are of both spins, and are converged to about 5%, except beside narrow peaks and in dips. Those at the Fermi level are averaged over about 0.1 eV, so beside a steep edge they take in its tail.", "The rest of the states lies in shells that aren't named, such as most elements' outer s, or in no orbital, as between the atoms. Most metals' empty p shells aren't projected on, so their neighbours' counts and shares take in part of that weight.", "These states are calculated without spin–orbit coupling, which would split Se 4p.", "The remaining notes are on the crystal's structure and ground state.", "Without a U, r²SCAN can turn an insulating sulfide or selenide with moments into a metal, as r²SCAN did GaV₄S₈ in our tests, though most such metals had no gap in HSE06 either.", "r²SCAN can give a metal moments that are too large, or that the real one lacks, and can choose the wrong order.", "r²SCAN puts the magnetic metals Cr, Fe and Co too low in energy beside many of their compounds, so this crystal's energy above the hull may be too high."], "structure": {"cell": {"a": 13.767, "b": 3.517, "c": 6.366, "beta": 115.23}, "sites": [["Cr", "2a", 0, 0, 0], ["Nb", "4i", 0.2568, 0, 0.3232], ["Se", "4i", 0.1023, 0, 0.4503], ["Se", "4i", 0.3635, 0, 0.0197]], "relaxed_in": "r²SCAN", "starting_structure": "a measured one from the Crystallography Open Database"}, "values": {"filled_shells": {"Cr 3d": {"electrons_per_atom": 4.8, "centre_eV": -2.33, "lower_mark_eV": -4.7, "upper_mark_eV": -0.7}, "Nb 4d": {"electrons_per_atom": 4.2, "centre_eV": -2.57, "lower_mark_eV": null, "upper_mark_eV": -0.3}, "Se 4p": {"electrons_per_atom": 4.5, "centre_eV": -3.81, "lower_mark_eV": -5.7, "upper_mark_eV": -1.8}}, "states_at_the_fermi_level_per_eV_per_atom": 0.3, "mean_states_per_eV_per_atom_in_ranges_from_the_fermi_level": {"−1.5 to 0 eV": 0.55, "−0.3 to 0 eV": 0.68, "0 to 0.3 eV": 0.19, "0 to 1.5 eV": 0.33}, "shares_at_the_fermi_level_percent": {"Nb 4d": 63, "Se 4p": 18, "Cr 3d": 15, "the rest": 4}, "states_at_the_fermi_level_per_eV_per_atom_of_its_element": {"Cr 3d": 0.32, "Nb 4d": 0.67, "Se 4p": 0.096}}, "ground_state": {"method": "r²SCAN", "program": "our DFT code", "energy_above_hull_meV_per_atom": 19, "magnetic_order": "antiferromagnetic"}, "notes_on_the_results": {"notes": ["Part of Nb 4d lies far down, among the s bands, which pull its lower mark down to −7.6 eV, so that isn't given as a value.", "Within 1.5 eV of the Fermi level the density of states, per eV and atom and averaged over about 0.1 eV, is highest (0.78) at −0.15 eV. It stays above half of that from −1.23 to −0.03 eV. Within 1.5 eV of the Fermi level it is lowest (0.17) at +0.15 eV."]}, "run_times": {"this_property": ["Our DFT code, r²SCAN single point with density of states (14 atoms, 11×11×11 k-mesh, 19×19×19 k-mesh for the density of states, spin-polarised): 6.0 min on 16 vCPUs (AMD EPYC)."]}}